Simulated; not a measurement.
{"formula": "KCrSnTe3", "space_group": "P2_1/m", "property": "relaxed structure and formation energy", "method": {"name": "r²SCAN+rVV10", "program": "dft", "known_error": "On layered crystals in our tests, it missed measured formation enthalpies by 0.08 eV per atom and volumes by 1.9% on average. Its competing phases and elements may have used any of our builds. Put on one zero, their energies agreed within 0.13 meV per atom in nine of ten, but about one magnetic run in fifty ended in another state."}, "notes": ["A learned potential took the relaxation's first steps, and DFT finished it. No distortion of lower symmetry was looked for, except any that an order of spins or orbitals brings, so the crystal may be unstable against one.", "The values with spin–orbit coupling rest on a further run, with no atom moved and the spins started along c. All the others leave it out.", "The hull is built from a list of measured and predicted phases of these elements, in the same method. Most of those were relaxed by a learned potential and then loosely by DFT, which in a few left the potential's cell as it was.", "In our tests the cohesive energies of 22 transition metals missed by 0.4 eV per atom on average, and a compound carries its elements' errors in proportion.", "A label such as Te1 counts that element's sites, in the structure's order.", "Our list of phases has no other structure of this formula, so none was compared.", "Its gap is called direct or indirect in the zone of the magnetic cell, which is twice as large as the crystal's primitive cell and folds its bands.", "Without a U, the gap in r²SCAN+rVV10 of a compound with moments on an open d shell can be several times too narrow.", "With spin–orbit coupling a gap in r²SCAN+rVV10 is usually too narrow, so it needn't be nearer the real one than the gap without.", "r²SCAN+rVV10 can choose the wrong magnetic order, or give one to a crystal that really has none."], "caution": "Some of these results are doubtful; see the notes after them.", "structure": {"cell": {"a": 8.103, "b": 4.191, "c": 11.833, "beta": 105.17}, "sites": [["K", "2e", 0.0511, 0.25, 0.1676], ["Cr", "2e", 0.553, 0.25, 0.1515], ["Sn", "2e", 0.3604, 0.25, 0.5398], ["Te", "2e", 0.2987, 0.25, 0.9438], ["Te", "2e", 0.6087, 0.25, 0.764], ["Te", "2e", 0.8115, 0.25, 0.3653]], "relaxed_in": "r²SCAN+rVV10", "before_relaxation": {"source": "a calculated one from the Alexandria database", "space_group": "P2_1/m", "cell": {"a": 8.322, "b": 4.233, "c": 12.082, "beta": 105}, "sites": [["K", "2e", 0.0446, 0.25, 0.1703], ["Cr", "2e", 0.5464, 0.25, 0.1486], ["Sn", "2e", 0.3779, 0.25, 0.549], ["Te", "2e", 0.3068, 0.25, 0.9421], ["Te", "2e", 0.6156, 0.25, 0.7726], ["Te", "2e", 0.7927, 0.25, 0.3582]]}}, "values": {"formation_energy_eV_per_atom": -0.606, "energy_above_hull_meV_per_atom": 29, "cohesive_energy_eV_per_atom": 3.21, "band_gap_eV": 0.56, "gap_is_direct": false, "least_direct_gap_eV": 0.86, "density_g_per_cm3": 5.07, "volume_Å3_per_atom": 32.32, "magnetic_order": "antiferromagnetic", "kind_of_order_is_decided_in_this_method": true, "net_moment_μB_per_formula_unit": 0.0, "formation_energy_with_spin_orbit_eV_per_atom": -0.598, "band_gap_with_spin_orbit_eV": 0.45, "dimensions_of_bonding": 2, "is_polar": false, "nearest_neighbours_Å": {"Cr–Te": 2.76, "Sn–Te": 2.88, "K–Te": 3.39}, "neighbours": {"K": "6 Te at 3.39 to 3.72 Å", "Cr": "6 Te at 2.76 to 2.83 Å [CrTe₆ octahedron, angles 83 to 97°]", "Sn": "3 Te (1 at 2.88 and 2 at 2.90 Å) and 2 Sn at 3.39 Å [SnTe₃, with angles of 86 and 93°]", "Te1": "3 Cr (1 at 2.76 and 2 at 2.80 Å) and 3 K (2 at 3.49 and 1 at 3.72 Å)", "Te2": "2 Cr at 2.79 Å, 1 Sn at 2.88 Å and 2 K at 3.39 Å", "Te3": "1 Cr at 2.83 Å, 2 Sn at 2.90 Å and 1 K at 3.41 Å"}, "shortest_distances_of_other_pairs_Å": {"K–Cr": 3.99}, "lowest_mixture_of_other_formulas": [{"formula": "KCrTe2", "space_group": "P-3m1", "share_of_atoms": 0.667, "formation_energy_eV_per_atom": -0.81, "structure_is_from": "OQMD"}, {"formula": "SnTe", "space_group": "Fm-3m", "share_of_atoms": 0.333, "formation_energy_eV_per_atom": -0.283, "structure_is_from": "the Materials Project"}], "energy_above_that_mixture_meV_per_atom": 29}, "notes_on_the_results": {"notes": ["Through its 6 Te, Cr shares edges with 4 Cr and 2 Sn. Through its 3 Te, Sn shares edges with 2 Cr, and corners with 2 Sn (Sn–Te–Sn 93°). That count leaves out K.", "The strongest bonds, judged by their lengths, form layers, and the shortest contact between those is Sn–Sn at 3.39 Å.", "The formation energy is relative to bcc K, antiferromagnetic bcc Cr, grey Sn and trigonal Te.", "Its band edges weren't searched for again with spin–orbit coupling, so its gap with that may be too wide."]}, "run_times": {"relaxation_and_ground_state": ["The learned potential PET-OMat, first guess at the structure, which DFT may not use (12 atoms): 8 s on 4 vCPUs (Intel Xeon).", "r²SCAN+rVV10 single point, 8 runs (12 atoms, spin-polarised): from 18 s (36 k-points, light settings) to 28 s (30 k-points, light settings) on 4 vCPUs (Intel Xeon), summing to 2.8 min.", "r²SCAN+rVV10 single point, 11 runs (spin-polarised): from 8 s (24 atoms, 18 k-points, light settings) to 43 s (48 atoms, 12 k-points, light settings) on 16 vCPUs (Intel Xeon), summing to 3.5 min.", "r²SCAN+rVV10 relaxation, 3 runs (spin-polarised): from 26 s (12 atoms, 120 k-points, 2 steps) to 57 s (24 atoms, 60 k-points, 2 steps) on 16 vCPUs (Intel Xeon), summing to 2.0 min.", "r²SCAN+rVV10 single point with band energies, 3 runs (24 atoms, spin-polarised): from 37 s (18 k-points, bands at 13 k-points) to 2.7 min (60 k-points, bands at 70 k-points) on 16 vCPUs (Intel Xeon), summing to 4.9 min.", "r²SCAN+rVV10+SOC single point with band energies (24 atoms, 18 k-points, bands at 13 k-points): 2.6 min on 16 vCPUs (Intel Xeon).", "Together these used 3.7 vCPU-hours."]}}